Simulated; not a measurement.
{"formula": "Sr12MgGa6", "space_group": "Im-3", "property": "magnetic ground state among collinear orders", "method": {"name": "r²SCAN", "program": "dft", "known_error": "On metals with no moment on V to Ni or in an f shell in our tests, it told rightly whether a magnet has a net moment or is an antiferromagnet in 4 of 7, gave moments to 7 of 18 that have no magnetic order, and made weak magnets' moments several times too large. Its competing phases and elements may have used any of our builds. Put on one zero, their energies agreed within 0.13 meV per atom in nine of ten, but about one magnetic run in fifty ended in another state."}, "notes": ["The moments are spins alone, and a site's is that within a sphere whose radius is about 0.4 of its atom's shortest bond.", "The polarisation is averaged over about 0.1 eV."], "caution": "Some of these results are doubtful; see the notes after them.", "values": {"magnetic_order": "ferrimagnetic", "kind_of_order_is_decided_in_this_method": true, "net_moment_μB_per_formula_unit": 0.46, "magnetisation_T": 0.007, "site_moments_μB": {"Mg": -0.42}, "spin_polarisation_at_fermi_level_percent": 37, "list_of_orders": [{"order": "parallel spins on Mg", "energy_meV_per_magnetic_atom": 0}, {"order": "spins opposed in 1/4 of the Mg–Mg pairs at 9.88 Å", "energy_meV_per_magnetic_atom": 134}, {"order": "spins opposed in half of the Mg–Mg pairs at 9.88 Å", "energy_meV_per_magnetic_atom": 252}, {"order": "spins opposed in all of the Mg–Mg pairs at 9.88 Å", "energy_meV_per_magnetic_atom": 428}]}, "structure": {"cell": {"a": 11.415}, "sites": [["Sr", "24g", 0, 0.1871, 0.3071], ["Mg", "2a", 0, 0, 0], ["Ga", "12e", 0.1082, 0, 0.5]], "relaxed_in": "r²SCAN", "starting_structure": "a calculated one from the Alexandria database"}, "ground_state": {"method": "r²SCAN", "program": "dft", "energy_above_hull_meV_per_atom": 69}, "notes_on_the_results": {"notes": ["By their coarse meshes of k-points, the list's energies can be several meV off.", "The largest moments, on Mg, are outweighed by an opposed spin that is spread over the other atoms and between them. DFT often gives a metal weak moments that the real one lacks, so this one's may not be real.", "This is the lowest state found from five collinear starts. The list's distances and energies, per Mg, are from rougher runs with fewer k-points, on the structure relaxed from parallel spins. With the two compared states relaxed and with the full k-points, the best other state of short period whose large spins aren't parallel (spins opposed in half of the pairs at 9.88 Å) lies 220 meV per Mg higher. An order that turns over less often, as with two layers up and two down, or unevenly, as with one spin in four, lies closer to parallel spins, at +134 meV per Mg in the rougher runs, but isn't counted as the best other state. The list leaves out the state without moments, which lies at +476.", "The minority spin has a gap of 0.14 eV, with the Fermi level within 0.05 eV of its lower edge."]}}